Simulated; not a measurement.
{"formula": "Ba5Mo2O10", "space_group": "Cc", "property": "surface energy and band edges", "of": {"face": "(0 0 1)", "terminations": ["half a plane of O, with Ba at 0.34 Å and 3 O at 2.14 Å beneath it as cut", "half a plane of O, with Ba at 0.33 Å and O at 1.94 Å beneath it as cut"]}, "method": {"name": "r²SCAN+U (U = 2.7 eV on Mo) on a slab", "program": "dft"}, "notes": ["Those differ slightly, which adds to the error of any difference between the runs, and can by itself fail a check.", "The cut leaves half of one plane on each side, and a face that ends in a whole plane can have very different values.", "The cut breaks 25.1 Ba–O (2.58 to 3.18 Å) bonds per nm², for the two new faces together.", "The slab's two sides differ, so its energy and stress are their means, and any pair of numbers is in the order of the terminations.", "The slab is bare and stoichiometric. A learned potential (PET-OMat) chose its cut and starting positions, from which r²SCAN+U relaxed it, with its middle held.", "The remaining notes are on the crystal's structure and ground state.", "The gap in r²SCAN+U may be too narrow, but a U on Mo or W can also open a gap in a crystal that is really a metal.", "r²SCAN+U can choose the wrong magnetic order, or give one to a crystal that really has none.", "A U can give moments to a compound with one d electron that really has none, as it does the metal SrVO₃, and VO₂, whose ions really pair."], "caution": "Some of these results are doubtful; see the notes after them.", "values": {"mean_surface_energy_J_per_m2": null, "ionisation_energy_eV": null, "electron_affinity_eV": null}, "structure": {"cell": {"a": 6.073, "b": 10.513, "c": 17.877, "beta": 90.46}, "sites": [["Ba", "4a", 0, 0, 0], ["Ba", "4a", 0.0042, -0.0027, 0.2283], ["Ba", "4a", 0.0137, 0.3365, 0.1156], ["Ba", "4a", 0.0079, 0.3164, 0.8825], ["Ba", "4a", 0.0249, 0.3458, 0.3451], ["Mo", "4a", 0.0117, 0.333, 0.5349], ["Mo", "4a", 0.4984, 0.1658, 0.1919], ["O", "4a", 0.2181, 0.4185, 0.6145], ["O", "4a", 0.2468, 0.2428, 0.4948], ["O", "4a", 0.234, 0.2732, 0.7454], ["O", "4a", 0.2493, 0.231, 0.2424], ["O", "4a", 0.2805, 0.098, 0.1085], ["O", "4a", 0.3033, 0.2594, 0.9726], ["O", "4a", 0.431, 0.4283, 0.364], ["O", "4a", 0.4908, 0.3153, 0.1175], ["O", "4a", 0.461, 0.0068, 0.2458], ["O", "4a", 0.4877, 0.0174, 0.9799]], "relaxed_in": "r²SCAN+U (U = 2.7 eV on Mo)", "starting_structure": "a guess, made by putting other elements into another crystal's structure, and relaxing or resizing it with learned potentials", "slab": {"atoms": 136, "thickness_A": 35.8, "surface_cell": {"a": 6.07, "b": 10.51, "gamma": 90.0}}}, "ground_state": {"method": "r²SCAN+U", "program": "dft", "energy_above_hull_meV_per_atom": 30, "magnetic_order": "antiferromagnetic"}, "notes_on_the_results": {"notes": ["More than 3.5 Å below the face, neighbouring atoms move 0.5 Å against each other as the slab relaxes, so it may no longer be a piece of this crystal. So its figures are unreliable, and none is given as a value.", "In the slab's middle, the orbitals that have a U started from the crystal's own filling. Near its faces they went on from a thinner slab's, which had started from that too. The free atoms were slightly shaken. Some or all of the outer Mo ions ended in another filling than the crystal's. The outer ions' other fillings weren't searched, and one may lie lower.", "The remaining notes are on the crystal's structure and ground state.", "A U works against bonds between atoms of Mo or W, and favours moments in their place. In this crystal, atoms of Mo or W have moments, and their polyhedra share edges or faces. Not all such neighbours really bond. But if these do, their moments, their couplings and the gap may be false, and a form with shorter bonds may be more stable. An oxide may also seem much more stable than it is: of 36 with such moments, the U lowered the energy above the hull in 28, and by over 100 meV per atom in 11."], "on_the_method": {"known_error": "None applies, since it gives no value."}}, "run_times": {"this_property": ["The learned potential PET-OMat, first guess at the structure, which DFT may not use (68 atoms): 14 s on 4 vCPUs (AMD EPYC).", "The learned potential PET-OMat, screening and relaxations of candidate slabs, 5 runs: from 8 s (at most 96 atoms) to 7.5 min (at most 200 atoms, 3 faces) on 16 vCPUs (AMD EPYC), summing to 20 min.", "r²SCAN+U single point, 14 runs (spin-polarised): from 36 s (68 atoms, 2 k-points, cell with vacuum) to 21 min (204 atoms, 4 k-points, cell with vacuum) on 16 vCPUs, summing to 62 min.", "r²SCAN+U single point, 6 runs (spin-polarised): from 4.6 min (68 atoms, 216 k-points) to 65 min (204 atoms, 20 k-points, cell with vacuum) on 32 vCPUs, summing to 3.4 h.", "r²SCAN+U relaxation in a fixed cell, 8 runs (spin-polarised): from 1.9 min (68 atoms, 3 k-points, cell with vacuum, 9 steps) to 7.2 min (68 atoms, 3 k-points, cell with vacuum, 21 steps) on 16 vCPUs, summing to 35 min.", "r²SCAN+U relaxation in a fixed cell (136 atoms, 12 k-points, spin-polarised, cell with vacuum, 10 steps): 13 min on 32 vCPUs (AMD EPYC).", "r²SCAN+U single point with band energies, 4 runs (spin-polarised): from 18 s (68 atoms, 6 k-points, bands at 1 k-point) to 15 min (136 atoms, 15 k-points, bands at 17 k-points, cell with vacuum) on 16 vCPUs (AMD EPYC), summing to 40 min.", "r²SCAN+U single point, 2 runs (spin-polarised, cell with vacuum): 24 min (136 atoms, 8 k-points) and 2.9 h (204 atoms, 4 k-points) on 32 vCPUs.", "r²SCAN+U single point, with its SCF unconverged, 3 runs (204 atoms, 4 k-points, spin-polarised, cell with vacuum): 40 min to 2.0 h each on 32 vCPUs, summing to 3.9 h.", "r²SCAN+U single point, out of memory, 2 runs (204 atoms, 4 k-points, spin-polarised, cell with vacuum): 22 s each on 32 vCPUs.", "HSE06 single point with band energies (68 atoms, 4 k-points, bands at 1 k-point, spin-polarised): 2.6 min on 32 vCPUs (AMD EPYC).", "PBEsol+U single point, 2 runs (68 atoms, 4 k-points, spin-polarised): 38 to 58 s each on 4 vCPUs (AMD EPYC).", "PBEsol+U search for the lowest filling of the orbitals (68 atoms, 4 k-points, spin-polarised, light settings): 3.3 min on 16 vCPUs (AMD EPYC).", "HSE06 single point with band energies (68 atoms, 4 k-points, bands at 1 k-point, spin-polarised): 12 min on 32 vCPUs (AMD EPYC).", "HSE06 single point, 2 runs (68 atoms, 2 k-points, spin-polarised, cell with vacuum): 26 to 33 min each on 32 vCPUs (AMD EPYC).", "Together these used 427 vCPU-hours.", "These runs were for 7 cuts of its faces together."]}}